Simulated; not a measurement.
{"material": "amorphous Ge₀.₉Hf₀.₁O₂ on GaN", "family": "amorphous insulators on GaN and silicon carbide", "design": {"channel": "GaN", "host": "Ge", "guest": "Hf", "share": 0.1, "nitrogen": 0}, "what": "one periodic stack of amorphous Ge₀.₉Hf₀.₁O₂ and GaN(0001), with two interfaces", "formula": "Ga120Hf4Ge36H18N120O89", "method": "Quenched from the melt with the learned potential PET-MAD, and partly relaxed in r²SCAN with the channel's inner planes held. The barriers use this stack's line-up, HSE06 edges for the channel, and dielectric-dependent PBE0 edges for the vibrating glass. The channel is two mirrored halves, whose backs are capped with hydrogen and face each other across a gap.", "check_against_measurements": {"summary": "Barriers for holes were compared with 18 photoemission values from three groups, mostly of simple oxides on GaN. A change of insulator within one group's values was 0.63 eV off, against 1.03 eV for predicting no change, but among the metal oxides alone it was hardly better than predicting no change. Barriers for electrons failed the same check (1.6 eV off, no better than no change), and oxynitrides, the interface's own dipole and the other properties are unchecked.", "properties": {"barrier for holes": {"bar": "missed, with an error in a change of 0.63 eV, where 0.5 was allowed and predicting no change gives 1.03", "least_change_taken_as_resolved": "0.65 eV"}}, "failed": {"barrier for electrons": "an error in a change of 1.63 eV, against a bar of 0.50 and 1.60 for predicting no change"}}, "known_limit": "Against 12 measured cases on GaN and SiC, ten of this method's conduction edges were within about 0.8 eV, as often high as low. MgO's was about 3 eV too low, and that of an oxide of Al and Ti 1.5 eV too high. So a change in the barrier for electrons between insulators was no better than predicting none.", "caveats": ["By our own rule, a cell is partly crystallised if its cations' strongest Bragg peak is over half a perfect crystal's. Glassy ones have 0.15 to 0.4 of it, and some lie between.", "The hybrid's gaps of these glasses can miss those of real films by about 2 eV either way. Silica's is 9.9 eV against a measured 8.9 (Afanas'ev and Stesmans, 2000), and MgO's barriers on GaN are 2.3 eV for holes and 0.1 for electrons, against a measured 1.2 and 2.8 (Supardan and colleagues, 2019)."], "quench_ps": 13.8, "partly_crystallised": false, "strongest_bragg_peak_of_the_cations": 0.299, "barriers_ev": {"electrons": 1.169, "holes": 2.432}, "r2scan_gap_at_one_k_point_ev": 2.33, "largest_force_left_ev_angstrom": 0.059, "structure_from_learned_potential": {"lattice_angstrom": [[9.567, 5.524, 0.0], [-9.567, 5.524, 0.0], [0.0, 0.0, 50.716]], "sites_fractional": [["Ga", 0.9983, 0.5003, 0.551], ["Ga", 0.1607, 0.8267, 0.5559], ["Ga", 0.0081, 0.0035, 0.5546], ["Ga", 0.1647, 0.3309, 0.5523], ["Ga", 0.3283, 0.6571, 0.5542], ["Ga", 0.3374, 0.1684, 0.5515], ["Ga", 0.5035, 0.5023, 0.549], ["Ga", 0.6688, 0.8341, 0.553], ["Ga", 0.5008, 0.998, 0.5541], ["Ga", 0.6649, 0.334, 0.5541], ["Ga", 0.8353, 0.6687, 0.5553], ["Ga", 0.8336, 0.167, 0.5526], ["N", 0.1679, 0.6661, 0.5406], ["N", 0.3311, 0.9951, 0.5425], ["N", 0.1701, 0.1682, 0.5397], ["N", 0.3317, 0.4953, 0.5396], ["N", 0.4969, 0.827, 0.5415], ["N", 0.5014, 0.3332, 0.5388], ["N", 0.6735, 0.6724, 0.5401], ["N", 0.8379, 0.0013, 0.5414], ["N", 0.6667, 0.1669, 0.5409], ["N", 0.8301, 0.5024, 0.5407], ["N", 1.0, 0.8332, 0.5415], ["N", 0.9997, 0.3312, 0.5397], ["Ga", 0.1674, 0.6673, 0.5023], ["Ga", 0.3325, 0.9983, 0.5029], ["Ga", 0.1668, 0.1668, 0.5018], ["Ga", 0.3324, 0.4994, 0.5015], ["Ga", 0.4992, 0.832, 0.5026], ["Ga", 0.5004, 0.3328, 0.5012], ["Ga", 0.6693, 0.6686, 0.5018], ["Ga", 0.8347, 0.0003, 0.5025], ["Ga", 0.6666, 0.1671, 0.5024], ["Ga", 0.8319, 0.5006, 0.5024], ["Ga", 1.0, 0.8331, 0.5029], ["Ga", 1.0, 0.3327, 0.5016], ["N", 0.0, 0.5, 0.4894], ["N", 0.1667, 0.8333, 0.4894], ["N", 0.0, 0.0, 0.4894], ["N", 0.1667, 0.3333, 0.4894], ["N", 0.3333, 0.6667, 0.4894], ["N", 0.3333, 0.1667, 0.4894], ["N", 0.5, 0.5, 0.4894], ["N", 0.6667, 0.8333, 0.4894], ["N", 0.5, 0.0, 0.4894], ["N", 0.6667, 0.3333, 0.4894], ["N", 0.8333, 0.6667, 0.4894], ["N", 0.8333, 0.1667, 0.4894], ["Ga", 0.0, 0.5, 0.4508], ["Ga", 0.1667, 0.8333, 0.4508], ["Ga", 0.0, 0.0, 0.4508], ["Ga", 0.1667, 0.3333, 0.4508], ["Ga", 0.3333, 0.6667, 0.4508], ["Ga", 0.3333, 0.1667, 0.4508], ["Ga", 0.5, 0.5, 0.4508], ["Ga", 0.6667, 0.8333, 0.4508], ["Ga", 0.5, 0.0, 0.4508], ["Ga", 0.6667, 0.3333, 0.4508], ["Ga", 0.8333, 0.6667, 0.4508], ["Ga", 0.8333, 0.1667, 0.4508], ["N", 0.1667, 0.6667, 0.4382], ["N", 0.3333, 1.0, 0.4382], ["N", 0.1667, 0.1667, 0.4382], ["N", 0.3333, 0.5, 0.4382], ["N", 0.5, 0.8333, 0.4382], ["N", 0.5, 0.3333, 0.4382], ["N", 0.6667, 0.6667, 0.4382], ["N", 0.8333, 1.0, 0.4382], ["N", 0.6667, 0.1667, 0.4382], ["N", 0.8333, 0.5, 0.4382], ["N", 0.0, 0.8333, 0.4382], ["N", 1.0, 0.3333, 0.4382], ["Ga", 0.1667, 0.6667, 0.3996], ["Ga", 0.3333, 1.0, 0.3996], ["Ga", 0.1667, 0.1667, 0.3996], ["Ga", 0.3333, 0.5, 0.3996], ["Ga", 0.5, 0.8333, 0.3996], ["Ga", 0.5, 0.3333, 0.3996], ["Ga", 0.6667, 0.6667, 0.3996], ["Ga", 0.8333, 1.0, 0.3996], ["Ga", 0.6667, 0.1667, 0.3996], ["Ga", 0.8333, 0.5, 0.3996], ["Ga", 0.0, 0.8333, 0.3996], ["Ga", 1.0, 0.3333, 0.3996], ["N", 0.0, 0.5, 0.387], ["N", 0.1667, 0.8333, 0.387], ["N", 0.0, 0.0, 0.387], ["N", 0.1667, 0.3333, 0.387], ["N", 0.3333, 0.6667, 0.387], ["N", 0.3333, 0.1667, 0.387], ["N", 0.5, 0.5, 0.387], ["N", 0.6667, 0.8333, 0.387], ["N", 0.5, 0.0, 0.387], ["N", 0.6667, 0.3333, 0.387], ["N", 0.8333, 0.6667, 0.387], ["N", 0.8333, 0.1667, 0.387], ["Ga", 0.0, 0.5, 0.3484], ["Ga", 0.1667, 0.8333, 0.3484], ["Ga", 0.0, 0.0, 0.3484], ["Ga", 0.1667, 0.3333, 0.3484], ["Ga", 0.3333, 0.6667, 0.3484], ["Ga", 0.3333, 0.1667, 0.3484], ["Ga", 0.5, 0.5, 0.3484], ["Ga", 0.6667, 0.8333, 0.3484], ["Ga", 0.5, 0.0, 0.3484], ["Ga", 0.6667, 0.3333, 0.3484], ["Ga", 0.8333, 0.6667, 0.3484], ["Ga", 0.8333, 0.1667, 0.3484], ["N", 0.1667, 0.6667, 0.3358], ["N", 0.3333, 1.0, 0.3358], ["N", 0.1667, 0.1667, 0.3358], ["N", 0.3333, 0.5, 0.3358], ["N", 0.5, 0.8333, 0.3358], ["N", 0.5, 0.3333, 0.3358], ["N", 0.6667, 0.6667, 0.3358], ["N", 0.8333, 1.0, 0.3358], ["N", 0.6667, 0.1667, 0.3358], ["N", 0.8333, 0.5, 0.3358], ["N", 0.0, 0.8333, 0.3358], ["N", 1.0, 0.3333, 0.3358], ["H", 0.3333, 1.0, 0.3157], ["H", 0.1667, 0.1667, 0.3157], ["H", 0.3333, 0.5, 0.3157], ["H", 0.5, 0.8333, 0.3157], ["H", 0.6667, 0.6667, 0.3157], ["H", 0.6667, 0.1667, 0.3157], ["H", 0.8333, 0.5, 0.3157], ["H", 0.0, 0.8333, 0.3157], ["H", 1.0, 0.3333, 0.3157], ["Ga", 0.0018, 0.503, 0.9993], ["Ga", 0.1636, 0.8326, 0.0013], ["Ga", 0.0041, 0.9983, 0.9989], ["Ga", 0.1711, 0.3344, 0.0001], ["Ga", 0.3322, 0.6642, 0.0012], ["Ga", 0.3227, 0.1543, 0.0008], ["Ga", 0.5, 0.5016, 0.0002], ["Ga", 0.6617, 0.8381, 0.0023], ["Ga", 0.4945, 0.9957, 0.9995], ["Ga", 0.666, 0.3307, 0.998], ["Ga", 0.8295, 0.6696, 0.9975], ["Ga", 0.8328, 0.1615, 0.9997], ["N", 0.1642, 0.6653, 0.0131], ["N", 0.3325, 0.9948, 0.0145], ["N", 0.1635, 0.1685, 0.0135], ["N", 0.3329, 0.4987, 0.0135], ["N", 0.4923, 0.832, 0.014], ["N", 0.4966, 0.3277, 0.0111], ["N", 0.6649, 0.6692, 0.0123], ["N", 0.8361, 0.0012, 0.0138], ["N", 0.6652, 0.1627, 0.0112], ["N", 0.8312, 0.4999, 0.0105], ["N", 0.9956, 0.8282, 0.0125], ["N", 0.9997, 0.3334, 0.0109], ["Ga", 0.1664, 0.6666, 0.0512], ["Ga", 0.3335, 0.9991, 0.0519], ["Ga", 0.1657, 0.1666, 0.0513], ["Ga", 0.3333, 0.4997, 0.0514], ["Ga", 0.4988, 0.8336, 0.0517], ["Ga", 0.4996, 0.3321, 0.0503], ["Ga", 0.6671, 0.6672, 0.0508], ["Ga", 0.8346, 0.0009, 0.0513], ["Ga", 0.6664, 0.1657, 0.0504], ["Ga", 0.8332, 0.5004, 0.05], ["Ga", 0.9989, 0.8326, 0.0508], ["Ga", 0.0001, 0.3333, 0.0504], ["N", 0.0, 0.5, 0.0638], ["N", 0.1667, 0.8333, 0.0638], ["N", 0.0, 0.0, 0.0638], ["N", 0.1667, 0.3333, 0.0638], ["N", 0.3333, 0.6667, 0.0638], ["N", 0.3333, 0.1667, 0.0638], ["N", 0.5, 0.5, 0.0638], ["N", 0.6667, 0.8333, 0.0638], ["N", 0.5, 0.0, 0.0638], ["N", 0.6667, 0.3333, 0.0638], ["N", 0.8333, 0.6667, 0.0638], ["N", 0.8333, 0.1667, 0.0638], ["Ga", 0.0, 0.5, 0.1024], ["Ga", 0.1667, 0.8333, 0.1024], ["Ga", 0.0, 0.0, 0.1024], ["Ga", 0.1667, 0.3333, 0.1024], ["Ga", 0.3333, 0.6667, 0.1024], ["Ga", 0.3333, 0.1667, 0.1024], ["Ga", 0.5, 0.5, 0.1024], ["Ga", 0.6667, 0.8333, 0.1024], ["Ga", 0.5, 0.0, 0.1024], ["Ga", 0.6667, 0.3333, 0.1024], ["Ga", 0.8333, 0.6667, 0.1024], ["Ga", 0.8333, 0.1667, 0.1024], ["N", 0.1667, 0.6667, 0.115], ["N", 0.3333, 1.0, 0.115], ["N", 0.1667, 0.1667, 0.115], ["N", 0.3333, 0.5, 0.115], ["N", 0.5, 0.8333, 0.115], ["N", 0.5, 0.3333, 0.115], ["N", 0.6667, 0.6667, 0.115], ["N", 0.8333, 1.0, 0.115], ["N", 0.6667, 0.1667, 0.115], ["N", 0.8333, 0.5, 0.115], ["N", 0.0, 0.8333, 0.115], ["N", 1.0, 0.3333, 0.115], ["Ga", 0.1667, 0.6667, 0.1536], ["Ga", 0.3333, 1.0, 0.1536], ["Ga", 0.1667, 0.1667, 0.1536], ["Ga", 0.3333, 0.5, 0.1536], ["Ga", 0.5, 0.8333, 0.1536], ["Ga", 0.5, 0.3333, 0.1536], ["Ga", 0.6667, 0.6667, 0.1536], ["Ga", 0.8333, 1.0, 0.1536], ["Ga", 0.6667, 0.1667, 0.1536], ["Ga", 0.8333, 0.5, 0.1536], ["Ga", 0.0, 0.8333, 0.1536], ["Ga", 1.0, 0.3333, 0.1536], ["N", 0.0, 0.5, 0.1663], ["N", 0.1667, 0.8333, 0.1663], ["N", 0.0, 0.0, 0.1663], ["N", 0.1667, 0.3333, 0.1663], ["N", 0.3333, 0.6667, 0.1663], ["N", 0.3333, 0.1667, 0.1663], ["N", 0.5, 0.5, 0.1663], ["N", 0.6667, 0.8333, 0.1663], ["N", 0.5, 0.0, 0.1663], ["N", 0.6667, 0.3333, 0.1663], ["N", 0.8333, 0.6667, 0.1663], ["N", 0.8333, 0.1667, 0.1663], ["Ga", 0.0, 0.5, 0.2048], ["Ga", 0.1667, 0.8333, 0.2048], ["Ga", 0.0, 0.0, 0.2048], ["Ga", 0.1667, 0.3333, 0.2048], ["Ga", 0.3333, 0.6667, 0.2048], ["Ga", 0.3333, 0.1667, 0.2048], ["Ga", 0.5, 0.5, 0.2048], ["Ga", 0.6667, 0.8333, 0.2048], ["Ga", 0.5, 0.0, 0.2048], ["Ga", 0.6667, 0.3333, 0.2048], ["Ga", 0.8333, 0.6667, 0.2048], ["Ga", 0.8333, 0.1667, 0.2048], ["N", 0.1667, 0.6667, 0.2175], ["N", 0.3333, 1.0, 0.2175], ["N", 0.1667, 0.1667, 0.2175], ["N", 0.3333, 0.5, 0.2175], ["N", 0.5, 0.8333, 0.2175], ["N", 0.5, 0.3333, 0.2175], ["N", 0.6667, 0.6667, 0.2175], ["N", 0.8333, 1.0, 0.2175], ["N", 0.6667, 0.1667, 0.2175], ["N", 0.8333, 0.5, 0.2175], ["N", 0.0, 0.8333, 0.2175], ["N", 1.0, 0.3333, 0.2175], ["H", 0.3333, 1.0, 0.2376], ["H", 0.1667, 0.1667, 0.2376], ["H", 0.3333, 0.5, 0.2376], ["H", 0.5, 0.8333, 0.2376], ["H", 0.6667, 0.6667, 0.2376], ["H", 0.6667, 0.1667, 0.2376], ["H", 0.8333, 0.5, 0.2376], ["H", 0.0, 0.8333, 0.2376], ["H", 1.0, 0.3333, 0.2376], ["O", 0.1738, 0.4711, 0.7681], ["O", 0.9651, 0.5652, 0.6309], ["Ge", 0.3296, 0.5252, 0.6147], ["O", 0.0389, 0.2821, 0.7254], ["Ge", 0.0796, 0.2286, 0.8821], ["Ge", 0.2063, 0.6634, 0.9473], ["O", 0.933, 0.9533, 0.9654], ["O", 0.4365, 0.6076, 0.7382], ["O", 0.4728, 0.8597, 0.7372], ["O", 0.0384, 0.8318, 0.6397], ["Ge", 0.5109, 0.3738, 0.603], ["Ge", 0.5316, 0.1253, 0.8886], ["O", 0.9984, 0.0182, 0.6742], ["Ge", 0.3929, 0.4575, 0.8841], ["Hf", 0.9422, 0.1058, 0.7043], ["O", 0.2398, 0.3438, 0.8667], ["Ge", 0.426, 0.5194, 0.7093], ["O", 0.0997, 0.8484, 0.8725], ["O", 0.2454, 0.0235, 0.918], ["Ge", 0.0893, 0.9462, 0.8983], ["O", 0.3187, 0.8978, 0.7737], ["O", 0.521, 0.9881, 0.5897], ["Ge", 0.2361, 0.1867, 0.6675], ["O", 0.3975, 0.4182, 0.7807], ["O", 0.361, 0.3787, 0.9147], ["Hf", 0.6599, 0.6751, 0.6169], ["O", 0.6129, 0.0014, 0.784], ["O", 0.5321, 0.5253, 0.5847], ["O", 0.8608, 0.3179, 0.9153], ["Ge", 0.8367, 0.3066, 0.8814], ["Ge", 0.6677, 0.9961, 0.6031], ["O", 0.6851, 0.3094, 0.9619], ["O", 0.9896, 0.0022, 0.7311], ["Hf", 0.0086, 0.3367, 0.9392], ["O", 0.8101, 0.727, 0.7442], ["O", 0.8291, 0.9366, 0.7781], ["O", 0.8863, 0.7385, 0.69], ["Ge", 0.7998, 0.9746, 0.953], ["O", 0.1582, 0.5306, 0.9181], ["O", 0.0481, 0.0556, 0.8796], ["O", 0.0655, 0.2357, 0.9158], ["Ge", 0.8122, 0.7344, 0.9323], ["O", 0.3386, 0.3681, 0.6171], ["Ge", 0.1917, 0.1789, 0.6042], ["O", 0.9667, 0.2805, 0.8667], ["O", 0.2991, 0.786, 0.9202], ["O", 0.7755, 0.7925, 0.6448], ["O", 0.68, 0.1601, 0.8707], ["O", 0.7229, 0.8626, 0.7045], ["O", 0.6812, 0.8499, 0.5904], ["O", 0.541, 0.9546, 0.6875], ["O", 0.1942, 0.3333, 0.9624], ["O", 0.576, 0.1708, 0.6553], ["O", 0.8415, 0.6883, 0.5935], ["Ge", 0.36, 0.37, 0.9484], ["Ge", 0.6611, 0.0785, 0.6645], ["Ge", 0.7752, 0.0557, 0.7695], ["O", 0.0363, 0.4804, 0.6794], ["O", 0.5409, 0.2549, 0.7077], ["O", 0.5368, 0.0712, 0.9206], ["Ge", 0.1686, 0.4446, 0.6711], ["O", 0.811, 0.1432, 0.6835], ["Ge", 0.5417, 0.1969, 0.9437], ["O", 0.5996, 0.5722, 0.7013], ["O", 0.616, 0.4834, 0.6289], ["O", 0.2712, 0.5755, 0.5873], ["O", 0.8234, 0.151, 0.5907], ["O", 0.4937, 0.5095, 0.9643], ["Ge", 0.3722, 0.2087, 0.718], ["O", 0.6741, 0.9907, 0.6368], ["O", 0.7584, 0.8606, 0.9256], ["Ge", 0.7559, 0.7221, 0.7116], ["O", 0.334, 0.3455, 0.7186], ["O", 0.3516, 0.1617, 0.7509], ["O", 0.1709, 0.4589, 0.6351], ["O", 0.8058, 0.6549, 0.9619], ["Ge", 0.4546, 0.8631, 0.7716], ["O", 0.4203, 0.7034, 0.7861], ["Ge", 0.9936, 0.7164, 0.6129], ["O", 0.8065, 0.4487, 0.8733], ["Ge", 0.9293, 0.8498, 0.6623], ["O", 0.9522, 0.4511, 0.585], ["O", 0.7576, 0.0632, 0.7341], ["O", 0.1278, 0.7692, 0.5905], ["Hf", 0.9819, 0.3413, 0.6089], ["O", 0.8685, 0.1622, 0.9611], ["O", 0.4351, 0.0331, 0.9643], ["Ge", 0.5737, 0.3038, 0.674], ["O", 0.6451, 0.9105, 0.9703], ["O", 0.3514, 0.2071, 0.588], ["O", 0.7518, 0.4387, 0.6744], ["O", 0.4126, 0.6241, 0.8877], ["O", 0.2591, 0.7211, 0.8651], ["O", 0.4028, 0.2334, 0.9525], ["Ge", 0.2975, 0.2348, 0.7763], ["O", 0.3328, 0.5549, 0.6849], ["Ge", 0.895, 0.4494, 0.6578], ["Ge", 0.6129, 0.9298, 0.7158], ["O", 0.1899, 0.0303, 0.9754], ["O", 0.3376, 0.664, 0.9654], ["O", 0.7112, 0.5956, 0.9104], ["O", 0.1708, 0.797, 0.9625], ["O", 0.0564, 0.8775, 0.7781], ["O", 0.1247, 0.1939, 0.7725], ["O", 0.4781, 0.6579, 0.6283], ["O", 0.1165, 0.2829, 0.5895], ["O", 0.9831, 0.8159, 0.9201], ["Ge", 0.6687, 0.4607, 0.8888], ["O", 0.2946, 0.1237, 0.8013], ["O", 0.2181, 0.8613, 0.8235], ["O", 0.394, 0.0311, 0.8671], ["O", 0.046, 0.5124, 0.9625], ["O", 0.8979, 0.2299, 0.7759], ["O", 0.136, 0.2722, 0.6764], ["Ge", 0.3561, 0.5452, 0.769], ["O", 0.6249, 0.3231, 0.589], ["O", 0.8627, 0.2982, 0.6402], ["O", 0.5643, 0.2907, 0.9036], ["O", 0.2475, 0.0935, 0.6949], ["O", 0.066, 0.0205, 0.589], ["O", 0.1861, 0.1165, 0.6362], ["Ge", 0.9345, 0.8931, 0.7583], ["Ge", 0.2482, 0.8704, 0.8571], ["Ge", 0.2581, 0.975, 0.9505], ["O", 0.54, 0.4664, 0.8687], ["Ge", 0.2842, 0.6658, 0.8959], ["O", 0.4234, 0.3156, 0.6654], ["Ge", 0.22, 0.9435, 0.794], ["Ge", 0.0592, 0.2975, 0.7592]]}, "structure_after_r2scan": {"lattice_angstrom": [[9.567, 5.524, 0.0], [-9.567, 5.524, 0.0], [0.0, 0.0, 50.716]], "sites_fractional": [["Ga", 0.9993, 0.5006, 0.5507], ["Ga", 0.1631, 0.8277, 0.5556], ["Ga", 0.0092, 0.004, 0.5548], ["Ga", 0.1656, 0.3311, 0.5522], ["Ga", 0.3298, 0.6582, 0.5543], ["Ga", 0.3389, 0.1695, 0.5515], ["Ga", 0.505, 0.5037, 0.5492], ["Ga", 0.6703, 0.8349, 0.5531], ["Ga", 0.5024, 0.9986, 0.5542], ["Ga", 0.666, 0.3344, 0.5541], ["Ga", 0.8372, 0.6694, 0.5552], ["Ga", 0.8348, 0.1677, 0.5526], ["N", 0.1693, 0.6666, 0.5406], ["N", 0.3331, 0.9965, 0.5425], ["N", 0.1712, 0.1686, 0.5398], ["N", 0.3328, 0.4961, 0.5398], ["N", 0.4985, 0.8278, 0.5416], ["N", 0.5028, 0.3347, 0.5389], ["N", 0.6753, 0.6734, 0.5402], ["N", 0.839, 0.002, 0.5414], ["N", 0.668, 0.1677, 0.5409], ["N", 0.8309, 0.5027, 0.5407], ["N", 0.0017, 0.8341, 0.5415], ["N", 0.0008, 0.3315, 0.5397], ["Ga", 0.1677, 0.6675, 0.5022], ["Ga", 0.3329, 0.9985, 0.5029], ["Ga", 0.1669, 0.1668, 0.5018], ["Ga", 0.3325, 0.4995, 0.5016], ["Ga", 0.4994, 0.8321, 0.5026], ["Ga", 0.5006, 0.3331, 0.5012], ["Ga", 0.6696, 0.6688, 0.5018], ["Ga", 0.8348, 0.0004, 0.5025], ["Ga", 0.6668, 0.1673, 0.5024], ["Ga", 0.8318, 0.5007, 0.5023], ["Ga", 0.0001, 0.8332, 0.5029], ["Ga", 0.0, 0.3327, 0.5015], ["N", 0.0, 0.5, 0.4894], ["N", 0.1667, 0.8333, 0.4894], ["N", 0.0, 0.0, 0.4894], ["N", 0.1667, 0.3333, 0.4894], ["N", 0.3333, 0.6667, 0.4894], ["N", 0.3333, 0.1667, 0.4894], ["N", 0.5, 0.5, 0.4894], ["N", 0.6667, 0.8333, 0.4894], ["N", 0.5, 0.0, 0.4894], ["N", 0.6667, 0.3333, 0.4894], ["N", 0.8333, 0.6667, 0.4894], ["N", 0.8333, 0.1667, 0.4894], ["Ga", 0.0, 0.5, 0.4508], ["Ga", 0.1667, 0.8333, 0.4508], ["Ga", 0.0, 0.0, 0.4508], ["Ga", 0.1667, 0.3333, 0.4508], ["Ga", 0.3333, 0.6667, 0.4508], ["Ga", 0.3333, 0.1667, 0.4508], ["Ga", 0.5, 0.5, 0.4508], ["Ga", 0.6667, 0.8333, 0.4508], ["Ga", 0.5, 0.0, 0.4508], ["Ga", 0.6667, 0.3333, 0.4508], ["Ga", 0.8333, 0.6667, 0.4508], ["Ga", 0.8333, 0.1667, 0.4508], ["N", 0.1667, 0.6667, 0.4382], ["N", 0.3333, 1.0, 0.4382], ["N", 0.1667, 0.1667, 0.4382], ["N", 0.3333, 0.5, 0.4382], ["N", 0.5, 0.8333, 0.4382], ["N", 0.5, 0.3333, 0.4382], ["N", 0.6667, 0.6667, 0.4382], ["N", 0.8333, 1.0, 0.4382], ["N", 0.6667, 0.1667, 0.4382], ["N", 0.8333, 0.5, 0.4382], ["N", 0.0, 0.8333, 0.4382], ["N", 1.0, 0.3333, 0.4382], ["Ga", 0.1667, 0.6667, 0.3996], ["Ga", 0.3333, 1.0, 0.3996], ["Ga", 0.1667, 0.1667, 0.3996], ["Ga", 0.3333, 0.5, 0.3996], ["Ga", 0.5, 0.8333, 0.3996], ["Ga", 0.5, 0.3333, 0.3996], ["Ga", 0.6667, 0.6667, 0.3996], ["Ga", 0.8333, 1.0, 0.3996], ["Ga", 0.6667, 0.1667, 0.3996], ["Ga", 0.8333, 0.5, 0.3996], ["Ga", 0.0, 0.8333, 0.3996], ["Ga", 1.0, 0.3333, 0.3996], ["N", 0.0, 0.5, 0.387], ["N", 0.1667, 0.8333, 0.387], ["N", 0.0, 0.0, 0.387], ["N", 0.1667, 0.3333, 0.387], ["N", 0.3333, 0.6667, 0.387], ["N", 0.3333, 0.1667, 0.387], ["N", 0.5, 0.5, 0.387], ["N", 0.6667, 0.8333, 0.387], ["N", 0.5, 0.0, 0.387], ["N", 0.6667, 0.3333, 0.387], ["N", 0.8333, 0.6667, 0.387], ["N", 0.8333, 0.1667, 0.387], ["Ga", 0.0, 0.5, 0.3484], ["Ga", 0.1667, 0.8333, 0.3484], ["Ga", 0.0, 0.0, 0.3484], ["Ga", 0.1667, 0.3333, 0.3484], ["Ga", 0.3333, 0.6667, 0.3484], ["Ga", 0.3333, 0.1667, 0.3484], ["Ga", 0.5, 0.5, 0.3484], ["Ga", 0.6667, 0.8333, 0.3484], ["Ga", 0.5, 0.0, 0.3484], ["Ga", 0.6667, 0.3333, 0.3484], ["Ga", 0.8333, 0.6667, 0.3484], ["Ga", 0.8333, 0.1667, 0.3484], ["N", 0.1667, 0.6667, 0.3358], ["N", 0.3333, 1.0, 0.3358], ["N", 0.1667, 0.1667, 0.3358], ["N", 0.3333, 0.5, 0.3358], ["N", 0.5, 0.8333, 0.3358], ["N", 0.5, 0.3333, 0.3358], ["N", 0.6667, 0.6667, 0.3358], ["N", 0.8333, 1.0, 0.3358], ["N", 0.6667, 0.1667, 0.3358], ["N", 0.8333, 0.5, 0.3358], ["N", 0.0, 0.8333, 0.3358], ["N", 1.0, 0.3333, 0.3358], ["H", 0.3333, 1.0, 0.3157], ["H", 0.1667, 0.1667, 0.3157], ["H", 0.3333, 0.5, 0.3157], ["H", 0.5, 0.8333, 0.3157], ["H", 0.6667, 0.6667, 0.3157], ["H", 0.6667, 0.1667, 0.3157], ["H", 0.8333, 0.5, 0.3157], ["H", 0.0, 0.8333, 0.3157], ["H", 1.0, 0.3333, 0.3157], ["Ga", 0.0016, 0.504, 0.9994], ["Ga", 0.164, 0.8326, 0.0016], ["Ga", 0.005, 0.0001, 0.9988], ["Ga", 0.1724, 0.3364, 0.9997], ["Ga", 0.3327, 0.6656, 0.0013], ["Ga", 0.3221, 0.1562, 0.0008], ["Ga", 0.5011, 0.5039, 0.0003], ["Ga", 0.6623, 0.8405, 0.0023], ["Ga", 0.4955, 0.9971, 0.9994], ["Ga", 0.6664, 0.3324, 0.9984], ["Ga", 0.8307, 0.6718, 0.9975], ["Ga", 0.8334, 0.1632, 0.9997], ["N", 0.1644, 0.666, 0.0133], ["N", 0.3326, 0.9963, 0.0142], ["N", 0.1634, 0.1702, 0.0136], ["N", 0.3337, 0.5005, 0.0135], ["N", 0.4927, 0.8336, 0.0141], ["N", 0.4966, 0.3292, 0.011], ["N", 0.6665, 0.6718, 0.0122], ["N", 0.8367, 0.0032, 0.0138], ["N", 0.6657, 0.164, 0.0113], ["N", 0.8318, 0.5019, 0.0106], ["N", 0.9972, 0.8306, 0.0125], ["N", 0.0006, 0.3348, 0.0108], ["Ga", 0.1665, 0.6667, 0.0514], ["Ga", 0.3335, 0.9993, 0.0518], ["Ga", 0.1655, 0.1669, 0.0514], ["Ga", 0.3332, 0.4998, 0.0515], ["Ga", 0.4988, 0.8338, 0.0518], ["Ga", 0.4995, 0.3324, 0.0504], ["Ga", 0.6673, 0.6676, 0.0509], ["Ga", 0.8347, 0.0011, 0.0514], ["Ga", 0.6663, 0.1657, 0.0505], ["Ga", 0.8333, 0.5008, 0.0501], ["Ga", 0.9989, 0.833, 0.0508], ["Ga", 0.0004, 0.3334, 0.0504], ["N", 0.0, 0.5, 0.0638], ["N", 0.1667, 0.8333, 0.0638], ["N", 0.0, 0.0, 0.0638], ["N", 0.1667, 0.3333, 0.0638], ["N", 0.3333, 0.6667, 0.0638], ["N", 0.3333, 0.1667, 0.0638], ["N", 0.5, 0.5, 0.0638], ["N", 0.6667, 0.8333, 0.0638], ["N", 0.5, 0.0, 0.0638], ["N", 0.6667, 0.3333, 0.0638], ["N", 0.8333, 0.6667, 0.0638], ["N", 0.8333, 0.1667, 0.0638], ["Ga", 0.0, 0.5, 0.1024], ["Ga", 0.1667, 0.8333, 0.1024], ["Ga", 0.0, 0.0, 0.1024], ["Ga", 0.1667, 0.3333, 0.1024], ["Ga", 0.3333, 0.6667, 0.1024], ["Ga", 0.3333, 0.1667, 0.1024], ["Ga", 0.5, 0.5, 0.1024], ["Ga", 0.6667, 0.8333, 0.1024], ["Ga", 0.5, 0.0, 0.1024], ["Ga", 0.6667, 0.3333, 0.1024], ["Ga", 0.8333, 0.6667, 0.1024], ["Ga", 0.8333, 0.1667, 0.1024], ["N", 0.1667, 0.6667, 0.115], ["N", 0.3333, 1.0, 0.115], ["N", 0.1667, 0.1667, 0.115], ["N", 0.3333, 0.5, 0.115], ["N", 0.5, 0.8333, 0.115], ["N", 0.5, 0.3333, 0.115], ["N", 0.6667, 0.6667, 0.115], ["N", 0.8333, 1.0, 0.115], ["N", 0.6667, 0.1667, 0.115], ["N", 0.8333, 0.5, 0.115], ["N", 0.0, 0.8333, 0.115], ["N", 1.0, 0.3333, 0.115], ["Ga", 0.1667, 0.6667, 0.1536], ["Ga", 0.3333, 1.0, 0.1536], ["Ga", 0.1667, 0.1667, 0.1536], ["Ga", 0.3333, 0.5, 0.1536], ["Ga", 0.5, 0.8333, 0.1536], ["Ga", 0.5, 0.3333, 0.1536], ["Ga", 0.6667, 0.6667, 0.1536], ["Ga", 0.8333, 1.0, 0.1536], ["Ga", 0.6667, 0.1667, 0.1536], ["Ga", 0.8333, 0.5, 0.1536], ["Ga", 0.0, 0.8333, 0.1536], ["Ga", 1.0, 0.3333, 0.1536], ["N", 0.0, 0.5, 0.1663], ["N", 0.1667, 0.8333, 0.1663], ["N", 0.0, 0.0, 0.1663], ["N", 0.1667, 0.3333, 0.1663], ["N", 0.3333, 0.6667, 0.1663], ["N", 0.3333, 0.1667, 0.1663], ["N", 0.5, 0.5, 0.1663], ["N", 0.6667, 0.8333, 0.1663], ["N", 0.5, 0.0, 0.1663], ["N", 0.6667, 0.3333, 0.1663], ["N", 0.8333, 0.6667, 0.1663], ["N", 0.8333, 0.1667, 0.1663], ["Ga", 0.0, 0.5, 0.2048], ["Ga", 0.1667, 0.8333, 0.2048], ["Ga", 0.0, 0.0, 0.2048], ["Ga", 0.1667, 0.3333, 0.2048], ["Ga", 0.3333, 0.6667, 0.2048], ["Ga", 0.3333, 0.1667, 0.2048], ["Ga", 0.5, 0.5, 0.2048], ["Ga", 0.6667, 0.8333, 0.2048], ["Ga", 0.5, 0.0, 0.2048], ["Ga", 0.6667, 0.3333, 0.2048], ["Ga", 0.8333, 0.6667, 0.2048], ["Ga", 0.8333, 0.1667, 0.2048], ["N", 0.1667, 0.6667, 0.2175], ["N", 0.3333, 1.0, 0.2175], ["N", 0.1667, 0.1667, 0.2175], ["N", 0.3333, 0.5, 0.2175], ["N", 0.5, 0.8333, 0.2175], ["N", 0.5, 0.3333, 0.2175], ["N", 0.6667, 0.6667, 0.2175], ["N", 0.8333, 1.0, 0.2175], ["N", 0.6667, 0.1667, 0.2175], ["N", 0.8333, 0.5, 0.2175], ["N", 0.0, 0.8333, 0.2175], ["N", 1.0, 0.3333, 0.2175], ["H", 0.3333, 1.0, 0.2376], ["H", 0.1667, 0.1667, 0.2376], ["H", 0.3333, 0.5, 0.2376], ["H", 0.5, 0.8333, 0.2376], ["H", 0.6667, 0.6667, 0.2376], ["H", 0.6667, 0.1667, 0.2376], ["H", 0.8333, 0.5, 0.2376], ["H", 0.0, 0.8333, 0.2376], ["H", 1.0, 0.3333, 0.2376], ["O", 0.1832, 0.477, 0.7677], ["O", 0.9732, 0.5671, 0.6304], ["Ge", 0.3364, 0.5308, 0.6151], ["O", 0.0454, 0.2876, 0.7253], ["Ge", 0.09, 0.2474, 0.8812], ["Ge", 0.2046, 0.6684, 0.9476], ["O", 0.9279, 0.9531, 0.9657], ["O", 0.4484, 0.6139, 0.7383], ["O", 0.4811, 0.8653, 0.737], ["O", 0.0458, 0.8315, 0.64], ["Ge", 0.514, 0.3769, 0.6032], ["Ge", 0.5366, 0.1405, 0.8872], ["O", 0.0082, 0.0228, 0.6742], ["Ge", 0.4037, 0.4801, 0.8842], ["Hf", 0.9498, 0.1119, 0.704], ["O", 0.2498, 0.3691, 0.8666], ["Ge", 0.4331, 0.5246, 0.7092], ["O", 0.1027, 0.8609, 0.872], ["O", 0.2514, 0.0333, 0.9176], ["Ge", 0.0968, 0.9621, 0.8976], ["O", 0.3265, 0.9021, 0.7738], ["O", 0.5268, 0.992, 0.5897], ["Ge", 0.2375, 0.1875, 0.6674], ["O", 0.4068, 0.4242, 0.7809], ["O", 0.3688, 0.3956, 0.9143], ["Hf", 0.6665, 0.6784, 0.6172], ["O", 0.6206, 0.0059, 0.7839], ["O", 0.5375, 0.5291, 0.5848], ["O", 0.8641, 0.3282, 0.9143], ["Ge", 0.8417, 0.3181, 0.8802], ["Ge", 0.6735, 1.0, 0.6031], ["O", 0.686, 0.3092, 0.9625], ["O", 0.9958, 0.0081, 0.7309], ["Hf", 0.0072, 0.3424, 0.9387], ["O", 0.8157, 0.732, 0.7439], ["O", 0.8366, 0.9418, 0.7778], ["O", 0.8937, 0.7442, 0.69], ["Ge", 0.7976, 0.978, 0.9528], ["O", 0.1605, 0.5412, 0.9182], ["O", 0.0649, 0.0767, 0.8785], ["O", 0.0721, 0.2505, 0.9149], ["Ge", 0.8193, 0.7425, 0.9325], ["O", 0.3426, 0.372, 0.6171], ["Ge", 0.1943, 0.1831, 0.604], ["O", 0.9732, 0.2932, 0.8658], ["O", 0.2988, 0.7966, 0.9211], ["O", 0.7839, 0.7973, 0.6447], ["O", 0.6855, 0.1699, 0.87], ["O", 0.7288, 0.8669, 0.7041], ["O", 0.6861, 0.8525, 0.5906], ["O", 0.5482, 0.9616, 0.6872], ["O", 0.1988, 0.3403, 0.9622], ["O", 0.5836, 0.1777, 0.6548], ["O", 0.8468, 0.6899, 0.5937], ["Ge", 0.3659, 0.3814, 0.9479], ["Ge", 0.668, 0.0848, 0.6641], ["Ge", 0.783, 0.0611, 0.7692], ["O", 0.0416, 0.4849, 0.6795], ["O", 0.5493, 0.2642, 0.7069], ["O", 0.5447, 0.089, 0.9195], ["Ge", 0.1744, 0.45, 0.6712], ["O", 0.8175, 0.1473, 0.6832], ["Ge", 0.5408, 0.1991, 0.9445], ["O", 0.6062, 0.5765, 0.7008], ["O", 0.6198, 0.4851, 0.6293], ["O", 0.2802, 0.5859, 0.5882], ["O", 0.8282, 0.1558, 0.5908], ["O", 0.4984, 0.5194, 0.9645], ["Ge", 0.3808, 0.216, 0.7174], ["O", 0.6787, 0.9937, 0.6368], ["O", 0.7555, 0.8614, 0.9259], ["Ge", 0.7617, 0.7266, 0.7112], ["O", 0.3414, 0.3519, 0.7192], ["O", 0.3625, 0.1687, 0.7504], ["O", 0.1774, 0.4638, 0.6354], ["O", 0.8162, 0.6611, 0.9616], ["Ge", 0.4627, 0.868, 0.7713], ["O", 0.4283, 0.7087, 0.7859], ["Ge", 0.0004, 0.7191, 0.6127], ["O", 0.8132, 0.4607, 0.8719], ["Ge", 0.938, 0.8542, 0.6621], ["O", 0.9582, 0.4589, 0.5849], ["O", 0.7653, 0.0677, 0.7339], ["O", 0.1363, 0.7787, 0.5906], ["Hf", 0.9868, 0.3481, 0.6087], ["O", 0.8703, 0.1664, 0.9606], ["O", 0.4325, 0.0353, 0.9636], ["Ge", 0.5798, 0.3117, 0.673], ["O", 0.6449, 0.9174, 0.9708], ["O", 0.3532, 0.2104, 0.5879], ["O", 0.759, 0.4454, 0.6739], ["O", 0.421, 0.6449, 0.8892], ["O", 0.2586, 0.7298, 0.8655], ["O", 0.4097, 0.2454, 0.9517], ["Ge", 0.3072, 0.2413, 0.7756], ["O", 0.3375, 0.5604, 0.6855], ["Ge", 0.9016, 0.4536, 0.6577], ["Ge", 0.6205, 0.9357, 0.7154], ["O", 0.1918, 0.0405, 0.9743], ["O", 0.3369, 0.6701, 0.9656], ["O", 0.7246, 0.5997, 0.911], ["O", 0.1679, 0.8006, 0.9629], ["O", 0.0638, 0.8827, 0.7773], ["O", 0.1343, 0.1998, 0.7718], ["O", 0.4857, 0.6606, 0.6291], ["O", 0.1216, 0.2901, 0.5897], ["O", 0.9905, 0.8357, 0.9202], ["Ge", 0.6754, 0.4746, 0.887], ["O", 0.302, 0.1291, 0.8008], ["O", 0.2196, 0.8667, 0.8231], ["O", 0.3972, 0.0386, 0.8665], ["O", 0.0453, 0.5154, 0.9626], ["O", 0.9068, 0.2347, 0.776], ["O", 0.1415, 0.2772, 0.6767], ["Ge", 0.3653, 0.5504, 0.7687], ["O", 0.6281, 0.3267, 0.5892], ["O", 0.8692, 0.3015, 0.6404], ["O", 0.5612, 0.3035, 0.8994], ["O", 0.2534, 0.0984, 0.6951], ["O", 0.0647, 0.0254, 0.5894], ["O", 0.1878, 0.1195, 0.636], ["Ge", 0.9405, 0.8977, 0.7578], ["Ge", 0.2503, 0.8793, 0.8567], ["Ge", 0.2548, 0.977, 0.9499], ["O", 0.5528, 0.4981, 0.8681], ["Ge", 0.2866, 0.679, 0.8965], ["O", 0.4254, 0.3178, 0.6652], ["Ge", 0.2267, 0.9493, 0.7933], ["Ge", 0.0677, 0.3031, 0.759]]}, "definitions": "The barrier for holes is the channel's valence edge less the insulator's, and that for electrons is the insulator's conduction edge less the channel's. By our own rule, the glass's valence edge passes over one filled level for every 20 anions, which in oxides usually puts it 0.2 to 0.7 eV under the highest, and with nitrogen can put it further. Its conduction edge passes over up to as many empty levels that are spread over fewer than ten atoms.", "run_times": ["r²SCAN and HSE06 on the channel's crystal (4 atoms): 11 s on 16 vCPUs (Intel Xeon).", "melt, quench and vibrations of the glass with PET-MAD, 6 runs (114 atoms): 2,131 to 3,121 s each on 4 vCPUs (AMD EPYC).", "r²SCAN relaxation of the glass in the DFT code, 6 runs (114 atoms): 159 to 600 s each on 16 vCPUs (AMD EPYC, Intel Xeon).", "levels of the glass in the DFT code, once with HSE06 and twice with dielectric-dependent PBE0, 6 runs (114 atoms): 840 to 1,752 s each on 16 vCPUs (Intel Xeon).", "melt and quench of the insulator on the channel with PET-MAD, 10 runs (297 atoms): 1,336 to 2,138 s each on 16 vCPUs (AMD EPYC).", "r²SCAN relaxation of the stack in the DFT code, 10 runs (387 atoms): 383 to 816 s each on 16 vCPUs (AMD EPYC, Intel Xeon)."]}